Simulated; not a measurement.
{"formula": "Cs2Dy2NpS6", "space_group": "C2/m", "property": "electric field gradients and quadrupole couplings", "method": {"name": "r²SCAN+rVV10", "program": "our DFT code", "known_error": "In our tests on 74 crystals, none a known magnet or with a U, 83 quadrupole couplings lay typically 10% from the measured ones, but small ones can be far off, and in four salts with nearly degenerate d orbitals Fe's Mössbauer splittings were mostly 1.6 to 3 times too large."}, "notes": ["The gradients are for atoms at rest. Vzz is the tensor's principal value of largest size. A coupling is the size of eQVzz/h, for the isotope's tabulated quadrupole moment Q (Stone, IAEA, INDC(NDS)-0833, 2021). A site's number counts its element's sites in the structure's order.", "Spin–orbit coupling is left out, which can move the gradients at and beside Np. In our tests it moved some heavy elements' by next to nothing, and Bi's in Bi₂Se₃ by over half.", "The gradients are those of the magnetic state, whose order, uneven filling of the orbitals or slight distortion can give a site a gradient or an asymmetry that the structure's symmetry forbids. Where it makes a site's atoms differ, the largest is given. An NQR line leaves out the hyperfine field of that order, which would split it.", "Any hyperfine field from the 4f moments of Dy is left out.", "The remaining notes are on the crystal's structure and ground state.", "Dy is calculated as trivalent, with its 4f electrons held in the core, so their moment and levels are left out. Its PAW file is pslibrary's, regenerated with an added f projector that was set by agreement with VASP.", "A partly filled 5f shell has several states in r²SCAN, and a calculation can end in one that is up to 0.1 eV per atom above the lowest, with another gap and another ranking of the magnetic orders.", "The ground state's moments on neptunium are the spins alone, without the orbital moments that spin–orbit coupling brings. The real moments on neptunium, and their order, may be quite different, or they may vanish.", "r²SCAN puts the filled 5f levels of neptunium too high and the empty ones too low, so the real gap may be much wider than r²SCAN's.", "With spin–orbit coupling a gap in r²SCAN+rVV10 is usually too narrow, so it needn't be nearer the real one than the gap without.", "The ground state's values with spin–orbit coupling are our DFT code's without it, plus the changes that VASP finds in r²SCAN, since our DFT code can't add it with our PAW files that hold 4f electrons in the core.", "r²SCAN+rVV10 can choose the wrong magnetic order, or give one to a crystal that really has none."], "caution": "Some of these results are doubtful; see the notes after them.", "values": {"sites": {"Cs": {"Vzz_1e21_V_per_m2": -13.4, "asymmetry": 0.05, "isotope": "133Cs", "quadrupole_coupling_size_MHz": 1.11, "highest_NQR_line_MHz": 0.237}, "Dy": {"Vzz_1e21_V_per_m2": null}, "Np": {"Vzz_1e21_V_per_m2": null}, "S1": {"Vzz_1e21_V_per_m2": 0.176, "asymmetry": 0.85, "Vzz_axis": "along b", "isotope": "33S", "quadrupole_coupling_size_MHz": 0.296, "highest_NQR_line_MHz": 0.165}, "S2": {"Vzz_1e21_V_per_m2": -0.29, "asymmetry": 0.19, "Vzz_axis": "at 86° to its shortest bond (to Np)", "isotope": "33S", "quadrupole_coupling_size_MHz": 0.482, "highest_NQR_line_MHz": 0.242}}}, "structure": {"cell": {"a": 6.935, "b": 12.01, "c": 8.503, "beta": 106.14}, "sites": [["Cs", "4g", 0, 0.1686, 0], ["Dy", "4h", 0, 0.3335, 0.5], ["Np", "2c", 0, 0, 0.5], ["S", "4i", 0.2676, 0, 0.3216], ["S", "8j", 0.225, 0.1648, 0.6786]], "relaxed_in": "r²SCAN+rVV10", "starting_structure": "a calculated one from the Alexandria database"}, "ground_state": {"method": "r²SCAN+rVV10", "program": "our DFT code", "energy_above_hull_meV_per_atom": 0, "magnetic_order_without_4f_moments": "antiferromagnetic", "kind_of_order_is_decided_in_this_method": false}, "notes_on_the_results": {"notes": ["In 10²¹ V/m², Vzz comes out as +5.28 (asymmetry 0.11) at Dy. That isn't given as a value, since the 4f electrons are frozen as a round shell, which leaves out their own gradient.", "In 10²¹ V/m², Vzz comes out as +15.1 (asymmetry 0.09) at Np. That isn't given as a value, since the f shell may be partly filled, and this calculation can't be relied on for which of its orbitals are filled.", "By Löwdin's projections, S1's p orbital along the axis of Vzz holds 1.58 electrons, and the two across it 1.56 each on average; S2's p orbital along the axis of Vzz holds 1.59 electrons, and the two across it 1.56 each on average. These counts move charge from anions to cations, so they compare only between sites with like neighbours, and to about 0.03 electron. In our tests an imbalance of under 0.2 electron followed the gradient poorly.", "Where the asymmetry is near 1, Vzz's sign and axis say little.", "The remaining notes are on the crystal's structure and ground state.", "The magnetic order is undecided, since the lowest states are too close to rank with confidence.", "The gap depends on the order: in r²SCAN+rVV10 and on the same k-points, another state, with a net moment of 3.0 μB per formula unit, has a gap that is 0.10 eV narrower.", "The ground state's band edges weren't searched for again with spin–orbit coupling, so its gap with that may be too wide."]}, "run_times": {"this_property": ["Our DFT code, r²SCAN+rVV10 single point with electric field gradients (22 atoms, 64 k-points, spin-polarised): 2.6 min on 16 vCPUs (Intel Xeon).", "Our DFT code, r²SCAN+rVV10 single point (22 atoms, 64 k-points, spin-polarised): 8.2 min on 16 vCPUs (Intel Xeon).", "Together these used 2.9 vCPU-hours."]}}